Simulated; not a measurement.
{"formula": "NiPdCl6", "space_group": "P-31c", "property": "electric field gradients and quadrupole couplings", "method": {"name": "r²SCAN+U+rVV10 (U = 2.4 eV on Ni)", "program": "our DFT code", "known_error": "In our tests on 74 crystals, none a known magnet or with a U, 83 quadrupole couplings lay typically 10% from the measured ones, but small ones can be far off, and in four salts with nearly degenerate d orbitals Fe's Mössbauer splittings were mostly 1.6 to 3 times too large."}, "notes": ["The gradients are for atoms at rest. Vzz is the tensor's principal value of largest size. A coupling is the size of eQVzz/h, for the isotope's tabulated quadrupole moment Q (Stone, IAEA, INDC(NDS)-0833, 2021).", "The gradient at Ni is less sure than the known error says. In our repeats of gradients over 0.3 × 10²¹ V/m² that passed our other checks, our DFT code's and VASP's sizes differed by over a quarter at 17 of 48 sites of Ni and 12 of 44 of Ir, against 4% of all others.", "The gradients are those of the magnetic state, whose order, uneven filling of the orbitals or slight distortion can give a site a gradient or an asymmetry that the structure's symmetry forbids. Where it makes a site's atoms differ, the largest is given. An NQR line leaves out the hyperfine field of that order, which would split it.", "The remaining notes are on the crystal's structure and ground state.", "In our tests on five chlorides and bromides, the gap in r²SCAN with a U was up to 1.5 eV too narrow.", "r²SCAN+U+rVV10 can choose the wrong magnetic order, or give one to a crystal that really has none."], "structure": {"cell": {"a": 5.991, "c": 11.254}, "sites": [["Ni", "2a", 0, 0, 0.25], ["Pd", "2c", "1/3", "2/3", 0.25], ["Cl", "12i", 0.0218, 0.342, 0.1312]], "relaxed_in": "r²SCAN+U+rVV10 (U = 2.4 eV on Ni)", "starting_structure": "a guess, made by putting other elements into another crystal's structure, and relaxing or resizing it with learned potentials"}, "values": {"sites": {"Ni": {"Vzz_1e21_V_per_m2": 0.38, "asymmetry": 0.01, "isotope": "61Ni", "quadrupole_coupling_size_MHz": 1.49, "highest_NQR_line_MHz": 0.743}, "Pd": {"Vzz_1e21_V_per_m2": null}, "Cl": {"Vzz_1e21_V_per_m2": 24.0, "asymmetry": 0.6, "Vzz_axis": "towards a neighbouring Pd", "isotope": "35Cl", "quadrupole_coupling_size_MHz": 47.5, "highest_NQR_line_MHz": 25.1}}}, "ground_state": {"method": "r²SCAN+U+rVV10", "program": "our DFT code", "energy_above_hull_meV_per_atom": 0, "magnetic_order": "antiferromagnetic"}, "notes_on_the_results": {"notes": ["In 10²¹ V/m², Vzz comes out as +0.33 (asymmetry 0.01) at Pd. That isn't given as a value, since it's what is left of large parts that cancel, on which our codes have disagreed.", "By Löwdin's projections, Cl's p orbital along the axis of Vzz holds 1.53 electrons, and the two across it 1.91 each on average. These counts move charge from anions to cations, so they compare only between sites with like neighbours, and to about 0.03 electron. In our tests such counts followed large changes of a gradient, but not always those of about 10%.", "The remaining notes are on the crystal's structure and ground state.", "The crystal's relaxation began in space group C2/c with 16 atoms in the primitive cell, and ended within 0.03 Å of the higher symmetry of space group P-31c."]}, "run_times": {"this_property": ["Our DFT code, r²SCAN+U+rVV10 single point with electric field gradients (16 atoms, 120 k-points, spin-polarised): 43 s on 16 vCPUs (AMD EPYC).", "Our DFT code, r²SCAN+U+rVV10 single point (16 atoms, 120 k-points, spin-polarised): 46 s on 16 vCPUs (AMD EPYC).", "Together these used 24 vCPU-minutes."]}}